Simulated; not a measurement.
{"formula": "IrAsS", "space_group": "Pmn2_1", "property": "spin–orbit splittings at the band edges", "method": {"name": "r²SCAN with spin–orbit coupling", "program": "dft", "known_error": "In our tests on 11 semiconductors with no atom heavier than tellurium, r²SCAN's split-off energies were typically 5% under the measured ones (in Carrier and Wei, arXiv:cond-mat/0403409), while its gaps are usually too narrow, and its spin splittings have had only one test against measurement (Sakano et al., arXiv:1205.3005)."}, "notes": ["The bands, and so the gap, were made self-consistent with spin–orbit coupling, with no atom moved.", "Coordinates of k are in the reciprocal axes of the conventional cell.", "The remaining notes are on the crystal's structure and ground state.", "The gap in r²SCAN is typically 20 to 30% too narrow, by our tests."], "values": {"r²SCAN_gap_without_the_coupling_eV": 1.13, "r²SCAN_gap_with_the_coupling_eV": 1.05, "valence_top_at": "near k = (0, 0.42, 0)", "conduction_bottom_at": "zone-boundary point k = (0.5, 0, 0.5)", "valence_spin_splitting_meV": 110, "conduction_spin_splitting_meV": 0, "conduction_spin_splitting_coefficient_α_eV_Å": "under 0.05"}, "structure": {"cell": {"a": 3.707, "b": 4.712, "c": 5.813}, "sites": [["Ir", "2a", 0, 0.246, 0], ["As", "2a", 0, 0.4565, 0.3793], ["S", "2a", 0, 0.0562, 0.6189]], "relaxed_in": "r²SCAN", "starting_structure": "a calculated one from the Open Quantum Materials Database"}, "ground_state": {"method": "r²SCAN", "program": "dft", "energy_above_hull_meV_per_atom": 39, "magnetic_order": "none"}, "notes_on_the_results": {"notes": ["Without the coupling, neither edge is a threefold level that lies clear of the other bands, so no split-off energy is given.", "Spins at the valence edge: the band's two branches lie 111 meV apart. The edge lies 0.111 Å⁻¹ from the zone-boundary point k = (0, 0.5, 0), where time reversal makes them meet, and 103 meV higher than the band there. The mean of the two branches is higher at the edge too, and without the coupling the edge already lies 0.10 Å⁻¹ from that point. So it has been moved by something besides the splitting, and no linear coefficient describes it. Close to that point the band's branches part by 2αk, with α of 1.12 eV Å along [0 1 0], 0.51 along [1 0 0], and next to nothing at right angles to both, which doesn't count as the edge's.", "Spins at the conduction edge: the band's two branches lie within 1 meV of each other. Near the zone-boundary point k = (0.5, 0, 0.5) they have no splitting that is linear in k, or one with a coefficient under 0.05 eV Å. The fit gives about 0.024, which is too small to be resolved here.", "The remaining notes are on the crystal's structure and ground state.", "The crystal lies 39 meV per atom above another structure of this formula, one built by analogy with a form of IrSbS, in space group Pca2_1."]}, "run_times": {"this_property": ["r²SCAN+SOC single point with band energies (6 atoms, 90 k-points, with a search for the band edges over many further k-points): 17 s on 16 vCPUs (AMD EPYC)."]}}